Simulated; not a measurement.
{"material": "amorphous SiO₂/largely crystalline HfO₂ with an oxide layer of 75% Pm and 25% Pb", "family": "dipole layers between amorphous silica and largely crystalline hafnia", "design": {"dopant": "Pm", "codopant": "Pb", "share": 25}, "added_cations_1e14_per_cm2": {"Pb": 1.81, "Pm": 5.44}, "method": "Learned potentials made this structure. NEP89 quenched the two films, and PET-MAD relaxed them, and then, with every mass set to 25 u, melted the middle of the stack at 5000 K, held it at 3200 K for 4.5 ps, cooled it to 1400 K in 9 ps and then to 100 K, and relaxed it. r²SCAN in our DFT code at 500 eV (PAW, Γ point, dipole correction) then relaxed it for up to 12 steps, towards 0.12 eV/Å. Atoms tagged 0 stayed where the potentials put them, and those tagged 2 moved as one body. The undoped stacks' and crystalline oxides' values were calculated beforehand in our DFT code, with the same PAW files. A threshold shift is the vacuum step of a blank, which is the same stack with a layer of HfO₂, less this stack's. The learned potential is poor for open 4f shells, so it melted La in place of Pm, and only the DFT relaxation tells the two apart. There Pm is trivalent, with its 4f electrons held in the core, so their levels are left out of the gap.", "check_against_measurements": "This method missed its check: for six elements, differences between mean shifts were 0.32 V off, where 0.25 was allowed and predicting no change gives 0.44. That supports a large change's direction, and not its size. The other quantities are unchecked. No measured shift was compared for Pb. No measured shift was compared for Pm.", "limits": "There is no silicon channel, gate metal or fixed charge, and the layer was put at the interface by hand. The potentials have no explicit long-range electrostatics. PET-MAD's energies favour large dipoles more than r²SCAN's do, so it probably exaggerates differences between layers. The slab's free faces can set its gap. The melt's height is fixed by an assumed volume for each oxide, which the added thickness mostly repeats.", "note": "This is one small glass. Its step scatters from glass to glass by 0.6 to 1.2 V, depending on the layer, so only the mean of many is a prediction. A state's shares are as our DFT code divides it among the atoms, and another division would give other shares.", "caution": "Some of these results are doubtful; see the notes after them.", "zero_of_the_shifts": "The blank only adds HfO₂ to HfO₂, which should shift nothing, yet its vacuum step lies 0.26 ± 0.05 V from that of the stack with no layer, for an unknown cause. So the zero of these shifts is unsure by about that much, and those from the blank were mostly more negative than the measured ones.", "threshold_shift_of_all_cells_V": {"mean": -0.621, "standard_error": 0.069, "cells": 128, "mean_from_the_stack_with_no_layer": -0.356}, "r2SCAN": {"vacuum_step_hafnia_less_silica_eV": -0.867, "slab_gap_eV": 3.492, "highest_filled_state_shares": {"Si": 0.01, "O": 0.74, "Hf": 0.04, "Pb": 0.2, "Pm": 0.01}, "lowest_empty_state_shares": {"Si": 0.02, "O": 0.36, "Hf": 0.0, "Pb": 0.62, "Pm": 0.0}, "threshold_shift_V": -0.613, "largest_force_left_eV_per_angstrom": 0.549, "dopants": {"Pb": {"effective_coordination_number": 4.25, "oxygen_bond_angstrom": 2.394, "share_of_its_oxygens_on_Si": 0.6, "share_of_its_oxygens_on_Hf": 0.6}, "Pm": {"effective_coordination_number": 5.63, "oxygen_bond_angstrom": 2.377, "share_of_its_oxygens_on_Si": 0.33, "share_of_its_oxygens_on_Hf": 0.7}}, "Si_O_Si_bridges": 42, "oxygens_on_one_Si": 12, "O_O_bonds": 0}, "structure_from_the_learned_potentials": {"cell_angstrom": [10.5, 10.5, 29.0], "elements": "Si O Si O O O O O O Si O O Si O O O Si O O O Si O O O Si O O O O O Si O Si Si Si Si Si Si O O O O O Si Si O O O Si O O Si O Si Si O O Si O Si O O O O Si O O O O O Si O O Hf O O O O O O O O Hf Hf O Hf O O Hf O O O O O O O O O Hf Hf Hf Hf Hf Hf Hf O Hf O O O O O Hf Hf Hf Hf O O O Hf O O O Hf O O O Hf O O O O O Hf Hf O O O O Hf O Hf O O Pb O O Pm Pb O Pm O Pm Pm O O O O Pm Pm O O O", "tags": "0010100110000100011111110000010100001110001101101101011001100100011011102112212211121121212121122212121112211112112122112222112222121221121212211111111111111111111", "positions_angstrom": [[4.132, 8.754, 5.717], [2.688, 8.373, 5.015], [0.373, 9.522, 12.144], [7.721, 10.191, 6.078], [0.607, 9.187, 13.751], [3.812, 10.216, 6.325], [1.936, 1.716, 5.835], [9.227, 5.785, 11.359], [5.308, 0.914, 15.401], [5.612, 3.394, 6.429], [0.353, 2.418, 7.925], [10.269, 0.332, 6.431], [8.254, 7.881, 8.252], [9.409, 2.575, 10.12], [8.756, 3.938, 7.687], [3.432, 5.638, 8.135], [9.342, 2.672, 8.519], [3.73, 3.378, 9.648], [6.661, 9.639, 13.816], [5.687, 4.887, 10.49], [7.186, 8.106, 13.967], [9.674, 8.544, 11.609], [6.153, 3.799, 14.858], [1.521, 6.578, 10.014], [0.407, 1.832, 6.387], [3.043, 1.366, 8.105], [9.001, 9.326, 8.235], [4.945, 4.82, 6.006], [0.233, 7.231, 5.337], [1.72, 8.957, 11.427], [9.237, 6.753, 5.775], [2.594, 0.995, 13.252], [8.638, 3.799, 6.061], [2.546, 6.866, 8.76], [3.883, 5.871, 6.58], [1.753, 7.31, 5.862], [0.085, 2.144, 11.186], [7.568, 3.262, 14.331], [10.381, 3.336, 12.305], [9.83, 2.774, 5.56], [2.514, 5.866, 5.685], [5.71, 3.415, 8.033], [7.938, 4.184, 12.996], [9.456, 4.721, 12.597], [7.04, 8.724, 5.859], [8.864, 3.33, 15.303], [1.466, 2.246, 10.34], [8.46, 1.379, 8.041], [5.376, 3.573, 9.635], [3.646, 1.072, 10.77], [4.424, 7.41, 6.605], [2.466, 7.555, 11.026], [5.634, 8.903, 5.055], [8.653, 7.31, 11.304], [3.754, 1.655, 12.39], [9.16, 6.843, 7.398], [8.917, 5.226, 5.347], [2.896, 2.025, 9.614], [8.036, 7.49, 9.8], [3.354, 1.25, 6.536], [6.888, 8.104, 7.381], [3.479, 7.855, 9.736], [7.098, 3.296, 5.764], [4.581, 2.198, 6.025], [8.854, 0.055, 7.191], [7.39, 1.685, 13.887], [8.327, 9.99, 18.034], [1.863, 7.658, 7.482], [10.5, 0.595, 11.763], [6.004, 7.113, 14.456], [6.158, 0.661, 14.046], [8.114, 7.74, 5.112], [9.165, 1.455, 23.931], [0.268, 2.552, 15.62], [2.703, 3.09, 18.253], [6.356, 1.452, 23.981], [9.166, 4.957, 23.928], [10.276, 5.553, 18.766], [1.426, 3.204, 22.169], [3.921, 8.453, 23.932], [8.027, 5.05, 20.338], [0.424, 0.923, 19.632], [1.515, 8.337, 17.959], [10.46, 10.202, 23.557], [0.041, 2.351, 17.527], [6.742, 8.695, 18.527], [3.916, 1.46, 23.927], [5.154, 5.101, 20.007], [7.793, 1.454, 22.458], [3.841, 5.509, 14.869], [3.957, 6.703, 21.972], [5.426, 3.03, 18.488], [9.171, 8.456, 23.931], [5.329, 5.484, 17.222], [2.651, 4.946, 20.344], [3.913, 4.957, 23.932], [6.355, 4.953, 23.982], [3.95, 3.211, 21.972], [3.904, 3.355, 19.815], [5.21, 6.704, 23.557], [10.046, 9.4, 15.462], [2.544, 4.955, 22.456], [1.758, 1.285, 18.154], [9.157, 6.768, 19.812], [6.623, 4.882, 18.656], [6.676, 3.204, 22.168], [10.462, 6.704, 23.553], [8.196, 1.382, 20.165], [9.914, 0.779, 15.063], [8.038, 8.556, 20.329], [3.156, 1.391, 20.192], [9.202, 3.203, 21.974], [3.777, 6.645, 19.834], [4.076, 9.979, 19.859], [7.792, 4.954, 22.457], [4.71, 7.028, 16.077], [9.205, 10.202, 21.973], [1.106, 4.955, 23.979], [1.311, 4.299, 15.562], [9.337, 10.238, 19.831], [1.105, 1.453, 23.985], [6.362, 8.456, 23.983], [6.679, 10.203, 22.165], [5.205, 3.204, 23.555], [8.005, 3.575, 18.059], [5.769, 8.527, 16.851], [6.681, 6.705, 22.171], [5.213, 10.202, 23.556], [1.429, 10.204, 22.169], [3.955, 10.201, 21.974], [10.491, 8.378, 19.295], [9.205, 6.706, 21.971], [2.202, 1.706, 16.099], [2.548, 8.455, 22.458], [2.542, 1.455, 22.458], [5.765, 0.033, 18.959], [5.205, 8.138, 19.746], [1.432, 6.706, 22.163], [3.052, 6.987, 17.977], [10.456, 3.203, 23.558], [2.927, 10.02, 18.194], [7.797, 8.454, 22.459], [1.112, 8.453, 23.98], [2.696, 8.404, 20.315], [9.503, 5.671, 16.454], [4.01, 3.202, 12.679], [10.136, 5.58, 13.75], [9.78, 3.324, 19.615], [5.886, 0.252, 10.448], [5.164, 0.784, 12.719], [1.727, 6.394, 14.378], [3.051, 6.788, 12.302], [3.076, 10.315, 15.138], [7.042, 1.527, 17.654], [0.445, 7.571, 16.359], [3.096, 8.09, 15.486], [6.151, 2.308, 10.303], [0.869, 10.009, 16.934], [5.234, 5.196, 12.707], [3.888, 3.602, 16.078], [7.663, 6.772, 18.378], [8.482, 8.204, 14.927], [7.481, 7.481, 12.446]]}, "structure_after_r2SCAN": {"cell_angstrom": [10.5, 10.5, 29.0], "elements": "Si O Si O O O O O O Si O O Si O O O Si O O O Si O O O Si O O O O O Si O Si Si Si Si Si Si O O O O O Si Si O O O Si O O Si O Si Si O O Si O Si O O O O Si O O O O O Si O O Hf O O O O O O O O Hf Hf O Hf O O Hf O O O O O O O O O Hf Hf Hf Hf Hf Hf Hf O Hf O O O O O Hf Hf Hf Hf O O O Hf O O O Hf O O O Hf O O O O O Hf Hf O O O O Hf O Hf O O Pb O O Pm Pb O Pm O Pm Pm O O O O Pm Pm O O O", "tags": "0010100110000100011111110000010100001110001101101101011001100100011011102112212211121121212121122212121112211112112122112222112222121221121212211111111111111111111", "positions_angstrom": [[4.132, 8.754, 5.717], [2.688, 8.373, 5.015], [0.294, 9.452, 12.117], [7.721, 10.191, 6.078], [0.387, 9.166, 13.7], [3.812, 10.216, 6.325], [1.936, 1.716, 5.835], [9.448, 5.689, 11.102], [5.632, 0.625, 14.979], [5.612, 3.394, 6.429], [0.353, 2.418, 7.925], [10.269, 0.332, 6.431], [8.254, 7.881, 8.252], [9.434, 2.51, 10.104], [8.756, 3.938, 7.687], [3.432, 5.638, 8.135], [9.342, 2.672, 8.519], [3.767, 3.318, 9.712], [7.035, 9.328, 13.607], [5.701, 4.888, 10.474], [7.278, 7.728, 13.831], [9.611, 8.515, 11.463], [6.447, 3.531, 14.55], [1.463, 6.558, 9.946], [0.407, 1.832, 6.387], [3.043, 1.366, 8.105], [9.001, 9.326, 8.235], [4.945, 4.82, 6.006], [0.233, 7.231, 5.337], [1.627, 8.935, 11.355], [9.237, 6.753, 5.775], [3.06, 0.359, 13.114], [8.638, 3.799, 6.061], [2.546, 6.866, 8.76], [3.883, 5.871, 6.58], [1.753, 7.31, 5.862], [0.142, 2.052, 11.113], [7.823, 2.997, 13.916], [10.567, 3.3, 12.154], [9.83, 2.774, 5.56], [2.514, 5.866, 5.685], [5.71, 3.415, 8.033], [8.064, 4.051, 12.635], [9.603, 4.639, 12.359], [7.04, 8.724, 5.859], [9.201, 3.067, 14.727], [1.532, 2.056, 10.304], [8.46, 1.379, 8.041], [5.405, 3.568, 9.638], [3.808, 0.895, 10.6], [4.424, 7.41, 6.605], [2.358, 7.52, 11.015], [5.634, 8.903, 5.055], [8.758, 7.164, 11.175], [4.067, 1.19, 12.236], [9.16, 6.843, 7.398], [8.917, 5.226, 5.347], [2.976, 1.94, 9.623], [8.001, 7.409, 9.752], [3.354, 1.25, 6.536], [6.888, 8.104, 7.381], [3.444, 7.825, 9.774], [7.098, 3.296, 5.764], [4.581, 2.198, 6.025], [8.854, 0.055, 7.191], [7.632, 1.463, 13.375], [8.623, 9.35, 17.34], [1.863, 7.658, 7.482], [10.484, 0.563, 11.782], [5.978, 6.801, 14.13], [6.502, 0.347, 13.636], [8.114, 7.74, 5.112], [9.446, 0.892, 23.242], [0.428, 2.019, 15.194], [3.165, 2.492, 17.5], [6.637, 0.89, 23.292], [9.447, 4.395, 23.239], [10.579, 5.016, 18.242], [1.707, 2.641, 21.48], [4.202, 7.891, 23.243], [8.312, 4.496, 19.692], [0.68, 0.596, 19.234], [1.8, 7.833, 17.539], [10.741, 9.639, 22.868], [0.454, 2.07, 17.093], [6.981, 8.151, 17.876], [4.197, 0.897, 23.238], [5.538, 4.434, 19.609], [8.074, 0.892, 21.769], [4.016, 5.067, 14.568], [4.238, 6.14, 21.283], [5.827, 2.525, 17.898], [9.453, 7.893, 23.242], [5.47, 5.404, 17.262], [3.004, 4.37, 19.634], [4.194, 4.395, 23.243], [6.636, 4.39, 23.293], [4.232, 2.648, 21.283], [4.254, 2.789, 19.15], [5.491, 6.142, 22.869], [9.939, 9.068, 15.53], [2.826, 4.393, 21.767], [2.003, 0.795, 17.704], [9.465, 6.261, 19.19], [6.926, 4.303, 18.158], [6.957, 2.642, 21.479], [10.744, 6.142, 22.864], [8.466, 0.819, 19.383], [9.491, 0.455, 15.317], [8.284, 8.072, 19.654], [3.418, 0.844, 19.526], [9.483, 2.64, 21.285], [4.224, 5.998, 19.128], [4.394, 9.427, 19.197], [8.074, 4.392, 21.768], [4.678, 6.563, 15.826], [9.486, 9.64, 21.285], [1.388, 4.392, 23.29], [1.651, 3.626, 14.871], [9.71, 9.713, 19.16], [1.387, 0.891, 23.296], [6.643, 7.893, 23.294], [6.96, 9.641, 21.477], [5.486, 2.642, 22.866], [8.335, 3.072, 17.427], [5.73, 8.208, 16.315], [6.962, 6.143, 21.482], [5.494, 9.64, 22.867], [1.71, 9.642, 21.48], [4.237, 9.638, 21.286], [10.79, 7.84, 18.918], [9.487, 6.143, 21.282], [2.253, 0.968, 15.577], [2.829, 7.893, 21.769], [2.823, 0.892, 21.769], [6.088, -0.489, 18.344], [5.515, 7.634, 19.174], [1.713, 6.144, 21.475], [3.195, 6.356, 17.402], [10.737, 2.64, 22.869], [3.251, 9.545, 17.501], [8.079, 7.892, 21.77], [1.394, 7.89, 23.292], [2.995, 7.856, 19.568], [9.446, 5.389, 15.919], [4.282, 2.702, 12.752], [10.213, 5.514, 13.542], [10.0, 2.845, 18.995], [6.137, 0.263, 9.961], [5.525, 0.349, 12.301], [1.845, 5.934, 14.204], [2.831, 6.713, 12.297], [3.639, 9.772, 15.006], [7.436, 1.012, 17.149], [0.534, 7.141, 16.039], [3.081, 7.668, 15.254], [6.238, 2.337, 10.292], [0.808, 9.599, 16.959], [5.611, 4.841, 12.723], [3.836, 2.89, 15.246], [7.968, 6.266, 17.75], [8.46, 7.669, 14.928], [7.638, 7.077, 12.358]]}, "notes_on_the_results": {"known_limit": "Where our DFT code holds a lanthanide's 4f shell in the core, it uses pslibrary's PAW files with an added f projector. That projector was set by agreement with VASP, so a repeat in VASP isn't wholly independent. "}, "run_times": ["melt and quench of 2 cells with the learned potential PET-MAD, 64 runs (163 atoms): 2,333 to 4,987 s each on 4 vCPUs (AMD EPYC, Intel Xeon).", "r²SCAN relaxation in our DFT code, 128 runs (163 atoms): 156 to 1,598 s each on 16 vCPUs (AMD EPYC, Intel Xeon).", "HSE06 single point in our DFT code, 4 runs (163 atoms): 1,265 to 1,348 s each on 16 vCPUs (AMD EPYC, Intel Xeon)."]}